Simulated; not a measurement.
{"formula": "AgRuO3", "space_group": "R-3c", "property": "magnetic ground state among collinear orders", "method": {"name": "r²SCAN", "program": "dft", "known_error": "On insulators without a U in our tests, it told rightly whether a magnet has a net moment or is an antiferromagnet in 124 of 135, missed measured ordered moments by 0.4 μB on average, and gave an order to 9 of 22 that really have none. Its competing phases and elements may have used any of our builds. Put on one zero, their energies agreed within 0.13 meV per atom in nine of ten, but about one magnetic run in fifty ended in another state."}, "notes": ["The moments are spins alone, and a site's is that within a sphere whose radius is about 0.4 of its atom's shortest bond. That holds only a third to three quarters of a 4d or 5d ion's spin."], "caution": "Some of these results are doubtful; see the notes after them.", "values": {"magnetic_order": "antiferromagnetic", "kind_of_order_is_decided_in_this_method": true, "net_moment_μB_per_formula_unit": 0.0, "site_moments_μB": {"Ru": [1.35, -1.35]}, "list_of_orders": [{"order": "the ground state's order (spins opposed in all of the Ru–Ru pairs at 3.00 Å and all at 5.30 Å)", "energy_meV_per_magnetic_atom": -118}, {"order": "spins opposed in all of the Ru–Ru pairs at 3.00 Å and none at 5.30 Å", "energy_meV_per_magnetic_atom": -116}, {"order": "spins opposed in 2/3 of the Ru–Ru pairs at 3.00 Å and all at 5.30 Å", "energy_meV_per_magnetic_atom": -97}, {"order": "spins opposed in 1/3 of the Ru–Ru pairs at 3.00 Å and all at 5.30 Å", "energy_meV_per_magnetic_atom": -80}, {"order": "parallel spins", "energy_meV_per_magnetic_atom": 0}]}, "structure": {"cell": {"a": 5.23, "c": 32.234}, "sites": [["Ag", "12c", 0, 0, 0.0694], ["Ru", "12c", 0, 0, 0.1687], ["O", "36f", 0.006, 0.3833, 0.0331]], "relaxed_in": "r²SCAN", "starting_structure": "a calculated one from the Open Quantum Materials Database"}, "ground_state": {"method": "r²SCAN", "program": "dft", "energy_above_hull_meV_per_atom": 0}, "notes_on_the_results": {"notes": ["By their coarse meshes of k-points, the list's energies can be several meV off.", "In a separate calculation of its elastic constants at 0 K, a strain lowered the structure's energy, so it came out mechanically unstable. These values are for it undistorted.", "Spins are opposed in all of the Ru–Ru pairs at 3.02 Å. The spins form alternating (012) layers, 1.4 to 2.9 Å apart.", "This is the lowest state found from 13 collinear starts. The list's distances and energies, per Ru, are from rougher runs with fewer k-points, on the structure relaxed from parallel spins. With the two compared states relaxed and with the full k-points, this state lies 138 meV per Ru below parallel spins. The list leaves out further states, from −77 up. In the list, the state at 0 is a metal.", "Without a U, the gap in r²SCAN of a compound with moments on an open d shell can be several times too narrow.", "The ground state leaves out spin–orbit coupling, which is strong on Ru, and can change or remove the moments, and with them the order and any gap."]}}